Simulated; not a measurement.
{"property": "capture of carriers at a defect's level", "host": "SiGe, ordered as zinc blende (the real alloy is random)", "formula": "SiGe", "space_group": "F-43m", "defect": "P on a site of Si next to a vacancy of Si", "symbol": "P_Si–v_Si", "level": "(0/-1)", "series": ["Capture at the levels of P_Si–v_Si in SiGe, ordered as zinc blende (the real alloy is random)", "Capture at the (0/-1) level of P_Si in SiGe, ordered as zinc blende (the real alloy is random), alone and with a neighbouring defect", "Capture at the (0/-1) level of v_Si in SiGe, ordered as zinc blende (the real alloy is random), alone and with a neighbouring defect"], "method": "Every value is calculated by DFT, and not measured, in our plane-wave PAW DFT code. Each is under its method's name: the screened hybrid HSE06; DD-r²SCAN, which is r²SCAN with a share of 1/ε∞ = 0.081 of unscreened exact exchange; the middle-range hybrid HISS; or plain r²SCAN, whose gap is too narrow. The cell has 216 sites, on r²SCAN's lattice, with a shifted 2×2×2 k-mesh and smooth cutoffs centred on 360 eV (HSE06 and HISS) and 390 eV (DD-r²SCAN and r²SCAN). The defect's runs and the band edges take large frozen cores for Ge. Each charge's start came from a search of many sites, shapes and spins in r²SCAN and HSE06, on an earlier build. HSE06 relaxed those starts. To find two states that a downhill path joins, one charge's structure is then given the other charge and relaxed. Each method relaxed both states at those spins, and followed each along the line through the minima, with closed shells kept unpolarised. Lower electronic states were searched for at both minima's structures, and not at the other points. The points take a looser SCF tolerance than the default, which moved a test's energy by under 0.2 meV. Where the carrier leaves its orbital on the defect, the difference of the two curves is extended as a straight line. Levels have Kumagai and Oba's correction (Phys. Rev. B 89, 195205), and count from that method's own band edges. Cross-sections follow Alkauskas, Yan and Van de Walle (Phys. Rev. B 90, 075202), on each method's anharmonic curves. All take HSE06's electron–phonon coupling with the bands within 26 meV of the edge, uncorrected for the cell's charge, and a point charge's Sommerfeld factor at HSE06's harmonic mean mass. That analysis is by our own code. There is no spin–orbit coupling, dispersion term, vibrational entropy or narrowing of the gap by vibrations.", "lab_check": {"result": "This kind missed most of the marks that were set before it was compared with measurements. Only its levels passed. The figures are HSE06's, mostly for Si, Ge and GaN, and no gate oxide or silicon nitride was checked.", "levels": "Passed in HSE06 and DD-r²SCAN, and missed in the other two. 55 of 57 were found, and missed by 0.13 eV on average (10% of the gap), and by up to 0.67. DD-r²SCAN's missed by 0.13, HISS's by 0.18 and r²SCAN's by 0.28. Differences within a host missed by 0.14 eV, which is 90% of their mean size, though those over 0.2 eV had the right sign in 93% of pairs. The only three in oxides (Ga₂O₃ and ZnO) were all about 0.4 eV too shallow (34 to 71% of their depth). HSE06's gaps of GaN and AlN are 8% too narrow, and the other hybrids' 5 to 16% too wide. Oxides' gaps may be further off.", "relaxation_energies": "Missed. 20 were too large by 0.17 eV on average (53% of the measured mean), as an offset and not a factor, and the other hybrids' were larger still. In GaN about 0.07 eV of that comes from how the measured ones are defined. Changes within a host were good to 28%, and those over 0.1 eV had the right sign in 96% of pairs. Ten phonon energies were 37% too low, largely as they leave out the ions beyond the cell.", "light": "Missed. All 16 energies were too low, by 0.45 eV on average (17%; DD-r²SCAN's missed by 12% and HISS's by 11%) and by up to 1.3 in ZnO, though changes over 0.2 eV within a host all had the right sign. Ten widths in GaN were within 11% on average, but their order was unreliable.", "cross_sections": "Missed badly. 30 of 44 got a value. The 16 that release under three times their relaxation energy were off by a median factor of 10, and by up to 10⁵. The other 14 were off by a median factor of about 6,000, and by up to 10¹⁰ or more, nearly all too low, as were all 7 at attractive centres.", "barriers": "Missed. The cross-sections' own had a value for only 11, which missed by 0.02 eV on average, or as much as their size. Of the 16 classical barriers on the curves, 8 were under 0.1 eV, and the rest were 0.12 to 2.3 eV. So a high barrier or a small cross-section here doesn't show that the real capture is slow."}, "known_error": "A random sample, of 69 levels of 25 defects, was repeated in HSE06 in a cell about twice as large, at one k-point. In gaps over 2 eV the levels moved by 0.3% of the gap on average, the relaxation energies by 1.5% of their mean and the barriers by 5% of theirs. In narrower gaps those were 1.3%, 7% and 27%, the last mostly in a few cases. Cross-sections typically moved under twofold, but at worst by over 10⁵ (in Ge). By the later, fuller set of those repeats, about one in nine distances between the minima, and one in seven Huang–Rhys factors, moved by 10% or more. Searching 26 crossings in all coordinates changed their barriers by about 20% of their mean, and lowered 5 by over 0.1 eV. In a small cell, VASP's HSE06 repeated 172 sums of the two relaxation energies to 0.3% of their mean in the wider gaps, and to 0.5% in the narrower. In one more it ended in another electronic state, and was 55% higher. A barrier that rests on an extended curve is rough. Searching 61 defects again, with three times the random moves, found a lower state at 7 of their 183 stable charges (4%).", "definitions": "Q is the mass-weighted distance along the straight line from the higher charge's minimum (x = 0) to the lower's (x = 1). A charge's relaxation energy is its energy at the other's structure above its own minimum. Its phonon energy is from the cell's curvature along Q about that minimum, and its Huang–Rhys factor counts the phonons in its relaxation. A barrier on the curves is the least classical energy at which the two states meet, with the carrier at its band's edge. Tunnelling or a crossing off the line can make a real activation energy far lower, and a repulsive centre's field adds to it. Marcus's is (released − λ)²/4λ, for the mean relaxation energy λ, where the two are within twofold. A capture is inverted if it releases more than the final charge's relaxation energy. Light's energies are vertical ones, between the level and that band's edge. They're given where they lie in the gap and both charges keep the carrier on the defect, and don't show that it glows. A width is at half height, for a Gaussian. It takes one vibration along the line for all those in the cell, and so is narrower than they would give wherever soft and stiff ones both take part. A cross-section is for direct capture by many phonons alone, into one final structure, and is the coefficient over √(3kT/m), with the density-of-states mass. It leaves out capture through excited or hydrogen-like states, other vibrations, Auger capture and light, so a real one can be far larger. The carrier is taken to be in its band, though many oxides trap holes by themselves. A host's atom between the sites, with an empty site beside it, has sometimes just swung aside by about 1 Å, with its bonds whole. A small v is a vacancy.", "notes_with_values_in_HSE06_unless_they_name_another_method": ["Some of these results are doubtful; see the notes after them."], "band_gap_eV": {"HSE06": 1.09, "DD-r²SCAN": 1.1, "HISS": 1.35, "r²SCAN": 0.77}, "level_above_valence_band_eV": {"HSE06": 0.48, "DD-r²SCAN": 0.48, "HISS": 0.72, "r²SCAN": 0.31}, "distance_between_the_minima_u½Å": {"HSE06": 3.88, "DD-r²SCAN": 2.52, "HISS": 2.96, "r²SCAN": 2.56}, "longest_move_of_an_atom_Å": {"HSE06": 0.23, "DD-r²SCAN": 0.25, "HISS": 0.3, "r²SCAN": 0.14}, "states": [{"charge": 0, "net_spin_μB": 1, "structure_in_HSE06": "One P lies on a 4-fold site of Si, with 4 Ge at 2.38 to 2.43 Å. A 4-fold site of Si is empty, 3.97 Å from the P.", "relaxation_energy_eV": {"HSE06": 0.11, "DD-r²SCAN": 0.11, "HISS": 0.18, "r²SCAN": 0.06}, "phonon_energy_meV": {"HSE06": 9, "DD-r²SCAN": 13, "HISS": 14, "r²SCAN": 10}, "Huang_Rhys_factor": {"HSE06": 11.0, "DD-r²SCAN": 8.4, "HISS": 13.0, "r²SCAN": 6.0}}, {"charge": -1, "net_spin_μB": 2, "structure_in_HSE06": "One P lies on a 4-fold site of Si, with 4 Ge at 2.38 to 2.47 Å. A 4-fold site of Si is empty, 3.94 Å from the P.", "relaxation_energy_eV": {"HSE06": 0.15, "DD-r²SCAN": 0.13, "HISS": 0.18, "r²SCAN": 0.08}, "phonon_energy_meV": {"HSE06": 9, "DD-r²SCAN": 14, "HISS": 15, "r²SCAN": 10}, "Huang_Rhys_factor": {"HSE06": 16.0, "DD-r²SCAN": 9.2, "HISS": 12.0, "r²SCAN": 7.7}}], "electron_capture": {"reaction": "P_Si–v_Si(0) + e⁻ → P_Si–v_Si(-1)", "centre": "neutral", "energy_released_eV": {"HSE06": 0.61, "DD-r²SCAN": 0.62, "HISS": 0.63, "r²SCAN": 0.46}, "barrier_rests_on_an_extended_curve_in": "HSE06, DD-r²SCAN, HISS and r²SCAN", "barrier_on_the_curves_eV": {"HSE06": 0.47, "DD-r²SCAN": "0.3 to 0.6, by whether the extension is straight or follows the carrier's eigenvalue, whose 0.3 is usually the nearer", "HISS": 0.41, "r²SCAN": 0.46}, "Marcus's_barrier_eV": {"HSE06": 0.45, "DD-r²SCAN": 0.54, "HISS": 0.28, "r²SCAN": 0.56}, "emitted_light_eV": {"HSE06": 0.46, "DD-r²SCAN": 0.49, "HISS": 0.45, "r²SCAN": 0.38}, "its_width_at_0_K_eV": {"HSE06": 0.09, "DD-r²SCAN": 0.09, "HISS": 0.1, "r²SCAN": 0.07}, "absorbed_light_that_frees_the_carrier_eV": {"HSE06": 0.71, "DD-r²SCAN": 0.73, "HISS": 0.81, "r²SCAN": 0.52}, "doubts_on_the_cross_section": "In HSE06 the capture releases over three times its relaxation energy, where one vibration gives far too little, and other routes usually take over. The coupling is that of one of several orbitals of nearly the same energy, so the carrier's own may differ.", "direct_multiphonon_cross_section_at_300_K_cm²": {"HSE06": 9.4e-22, "r²SCAN": 1.1e-21}, "in_HSE06": {"coupling_eV_per_u½Å": 0.0026, "coupling_taken_at": "P_Si–v_Si(-1)", "Sommerfeld_factor_at_300_K": 1.0, "coefficient_at_300_K_cm³_per_s": 1.9e-14, "cross_section_cm²": {"150 K": "under 1e-24", "450 K": 5.4e-20}, "its_activation_energy_near_300_K_eV": 0.29}}, "hole_capture": {"reaction": "P_Si–v_Si(-1) + h⁺ → P_Si–v_Si(0)", "centre": "attractive", "energy_released_eV": {"HSE06": 0.48, "DD-r²SCAN": 0.48, "HISS": 0.72, "r²SCAN": 0.31}, "barrier_rests_on_an_extended_curve_in": "HSE06, DD-r²SCAN, HISS and r²SCAN", "barrier_on_the_curves_eV": {"HSE06": "0.6 to 1.2, by where the extension begins", "DD-r²SCAN": 0.57, "HISS": 0.63, "r²SCAN": 0.58}, "Marcus's_barrier_eV": {"HSE06": 0.24, "DD-r²SCAN": 0.27, "HISS": 0.41, "r²SCAN": 0.22}, "emitted_light_eV": {"HSE06": 0.38, "DD-r²SCAN": 0.37, "HISS": 0.54, "r²SCAN": 0.26}, "its_width_at_0_K_eV": {"HSE06": 0.05, "DD-r²SCAN": 0.07, "HISS": 0.1, "r²SCAN": 0.05}, "absorbed_light_that_frees_the_carrier_eV": {"HSE06": 0.63, "DD-r²SCAN": 0.61, "HISS": 0.9, "r²SCAN": 0.39}, "doubts_on_the_cross_section": "An attractive centre often captures much faster through its hydrogen-like states.", "direct_multiphonon_cross_section_at_300_K_cm²": {"r²SCAN": 9.2e-20}, "in_HSE06": {"coupling_eV_per_u½Å": 0.014, "coupling_taken_at": "P_Si–v_Si(0)", "Sommerfeld_factor_at_300_K": 5.4}}, "agreement_between_methods": {"the_level_lies": {"in the gap's lower half": "HSE06, DD-r²SCAN and r²SCAN", "in the gap's upper half": "HISS"}, "the_lower_barrier_on_the_curves_is": {"the electron's": "HISS and r²SCAN"}, "the_electron's_capture_is": {"inverted": "HSE06, DD-r²SCAN, HISS and r²SCAN"}, "the_hole's_capture_is": {"inverted": "HSE06, DD-r²SCAN, HISS and r²SCAN"}, "range_of_λ_among_the_hybrids_as_percent_of_its_mean": 44}, "atoms_in_HSE06": {"orbital_that_takes_the_carrier": "By Löwdin's projections at x = 0.5 and one k-point, which can make like atoms differ, it has 21% on Ge2 (mostly p) and 18% on Ge3 (mostly p), and 16% on the half of the atoms that is furthest from the defect.", "bonds_and_near_distances_that_change_most_Å_from_0_to_-1": ["Ge2–Ge3 3.134 → 3.427", "Ge4–Ge3 3.642 → 3.424", "Ge1–Ge3 3.572 → 3.400", "Ge2–Si1 2.510 → 2.424", "Si2–Ge3 2.513 → 2.443", "Ge8–Si1 2.484 → 2.432", "Ge9–Si2 2.466 → 2.415", "Ge1–P1 2.428 → 2.465", "Ge9–Si3 2.440 → 2.410"], "shortest_distances_between_a_vacancy's_neighbours_Å": ["Ge–Ge 3.13 → 3.43 (3.92 in the perfect crystal)", "Ge–Ge 3.41 → 3.38 (3.92 in the perfect crystal)", "Ge–Ge 3.49 → 3.38 (3.92 in the perfect crystal)", "Ge–Ge 3.57 → 3.40 (3.92 in the perfect crystal)", "Ge–Ge 3.64 → 3.42 (3.92 in the perfect crystal)", "Ge–Ge 3.65 → 3.58 (3.92 in the perfect crystal)"], "columns": "atom | place at x = 0, in Å from the defect's middle | move to x = 1, in Å | moments at x = 0 and 1, in μB", "nearest_atoms": ["P1 | 1.41 -1.40 0.03 | -0.03 0.00 -0.01 | 0.00 0.00", "Ge1 | -0.14 0.17 1.04 | -0.07 0.03 -0.02 | 0.04 0.07", "Ge2 | -2.78 0.30 -1.11 | 0.08 -0.14 -0.16 | 0.05 0.35", "Ge3 | -2.81 2.55 1.07 | 0.19 0.06 0.05 | 0.00 0.14", "Ge4 | -0.07 2.73 -1.32 | -0.10 -0.04 0.05 | 0.38 0.35", "Ge5 | 2.79 -2.80 1.36 | -0.01 0.01 -0.02 | 0.00 0.00", "Ge6 | 0.00 -2.72 -1.38 | 0.01 -0.03 -0.02 | 0.00 0.00", "Ge7 | 2.76 -0.01 -1.40 | -0.02 0.00 0.00 | 0.00 0.00", "Si1 | -1.41 -1.19 -2.61 | 0.00 -0.12 -0.12 | 0.00 0.05", "Si2 | -1.44 4.01 2.58 | -0.03 0.09 0.09 | 0.00 0.04", "Ge8 | -2.77 -2.67 -4.07 | -0.01 -0.07 -0.07 | 0.00 0.03", "Ge9 | -2.79 5.47 4.04 | 0.00 0.06 0.06 | 0.00 0.02", "Si3 | -1.42 6.89 5.47 | 0.00 0.04 0.04 | 0.00 0.01"]}, "curves_in_HSE06": {"columns": "x | Q in u½Å | the cell's energy in eV above its own minimum, of P_Si–v_Si(0) | of P_Si–v_Si(-1). Brackets mark a point that the curve leaves out, as one charge's electrons are changing their state there or before it, and a dash one that wasn't obtained.", "points": ["-3.04 | -11.80 | 2.657 | –", "-2.38 | -9.23 | 1.443 | (2.117)", "-1.68 | -6.53 | 0.639 | (1.273)", "-1.00 | -3.87 | 0.198 | 0.668", "0.00 | 0.00 | 0.000 | 0.152", "0.25 | 0.97 | 0.010 | 0.084", "0.50 | 1.94 | 0.034 | 0.037", "0.75 | 2.91 | 0.067 | 0.009", "1.00 | 3.88 | 0.106 | 0.000", "1.97 | 7.63 | (0.331) | 0.178", "2.72 | 10.56 | – | 0.642", "3.45 | 13.36 | – | 1.417", "4.21 | 16.30 | – | 2.610"]}, "host_crystal": {"primitive_cell_Å": ["2.7734 -2.7734 0.0000", "-2.7734 0.0000 -2.7734", "2.7734 2.7734 0.0000"], "supercell_matrix": [[3, 6, 3], [3, 0, 3], [3, 0, -3]], "nearest_image_Å": 16.6, "means_over_directions_in_HSE06": {"optical_permittivity": 12.37, "static_permittivity": 12.4}, "masses_of_one_band_and_valley_in_HSE06": {"electron": {"density_of_states": 0.33, "harmonic_mean": 0.26}, "hole": {"density_of_states": 0.46, "harmonic_mean": 0.16}}}, "notes_on_the_results": {"notes_with_values_in_HSE06_unless_they_name_another_method": ["In the search for starts P_Si–v_Si(0) had another spin within 0.1 eV, so its spin is undecided.", "The search for starts, in HSE06 or r²SCAN, met a state well under its own lowest P_Si–v_Si(-1), at this charge or another, in which the host had rearranged further or another defect had formed. That state wasn't taken as a start.", "P_Si–v_Si(-1) has parallel spins that are shared among several atoms, which a hybrid's single determinant may favour too much.", "In the search for starts P_Si–v_Si(-1) had another spin within 0.1 eV, so its spin is undecided.", "In DD-r²SCAN and HISS an atom ended over 0.25 Å from its start, so the values are for another structure than HSE06's.", "In DD-r²SCAN and HISS P_Si–v_Si(-1) changes its electronic state on the way to the conduction band, probably as its remaining hole hops to the carrier's atom. Its curve is extended from before that change."]}, "run_times": ["HSE06 relaxation and search for lower electronic states in our DFT code, 3 runs (215 atoms): 45 to 54 s each on one H100.", "HSE06 in our DFT code: both charges' relaxations, the points of both curves, and the searches for lower electronic states (215 atoms): 484 s on one H100.", "HSE06 relaxation of the perfect supercell, and band edges in the primitive cell, in our DFT code (216 atoms): 20 s on one H200.", "HSE06 electron–phonon couplings with the band edges in our DFT code (215 atoms): 403 s on one H100.", "DD-r²SCAN in our DFT code: both charges' relaxations, the points of both curves, and the searches for lower electronic states (215 atoms): 687 s on one H100.", "DD-r²SCAN relaxation of the perfect supercell, and band edges in the primitive cell, in our DFT code (216 atoms): 28 s on one H200.", "HISS in our DFT code: both charges' relaxations, the points of both curves, and the searches for lower electronic states (215 atoms): 489 s on one H100.", "HISS relaxation of the perfect supercell, and band edges in the primitive cell, in our DFT code (216 atoms): 24 s on one H200.", "r²SCAN in our DFT code: both charges' relaxations, the points of both curves, and the searches for lower electronic states (215 atoms): 4,571 s on 32 vCPUs (AMD EPYC 9755).", "r²SCAN relaxation of the perfect supercell, and band edges in the primitive cell, in our DFT code (216 atoms): 45 s on 32 vCPUs (AMD EPYC)."]}